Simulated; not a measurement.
{"formula": "KAgScBr6", "space_group": "C2", "property": "magnetic ground state among collinear orders", "method": {"name": "r²SCAN+rVV10", "program": "dft", "known_error": "On insulators without a U in our tests, it told rightly whether a magnet has a net moment or is an antiferromagnet in 124 of 135, missed measured ordered moments by 0.4 μB on average, and gave an order to 9 of 22 that really have none. Its competing phases and elements may have used any of our builds. Put on one zero, their energies agreed within 0.13 meV per atom in nine of ten, but about one magnetic run in fifty ended in another state."}, "notes": ["The moments are spins alone, and a site's is that within a sphere whose radius is about 0.4 of its atom's shortest bond.", "A label such as Br1 counts that element's sites, in the structure's order.", "Without a U, the gap in r²SCAN+rVV10 of a compound with moments on an open d shell can be several times too narrow."], "caution": "Some of these results are doubtful; see the notes after them.", "values": {"magnetic_order": "antiferromagnetic", "kind_of_order_is_decided_in_this_method": true, "net_moment_μB_per_formula_unit": 0.0, "site_moments_μB": {"Ag": [0.31, -0.31], "Br1": [0.12, -0.12], "Br3": [0.11, -0.11]}, "list_of_orders": [{"order": "the ground state's order (spins opposed in all of the Ag–Ag pairs at 6.83 Å and none at 6.88 Å)", "energy_meV_per_magnetic_atom": -2.3}, {"order": "spins opposed in half of the Ag–Ag pairs at 6.83 Å and all at 6.88 Å", "energy_meV_per_magnetic_atom": -2.2}, {"order": "spins opposed in half of the Ag–Ag pairs at 6.83 Å and none at 6.88 Å", "energy_meV_per_magnetic_atom": -1.9}, {"order": "spins opposed in none of the Ag–Ag pairs at 6.83 Å and all at 6.88 Å", "energy_meV_per_magnetic_atom": -1.7}, {"order": "parallel spins", "energy_meV_per_magnetic_atom": 0}]}, "structure": {"cell": {"a": 7.332, "b": 11.535, "c": 6.879, "beta": 95.07}, "sites": [["K", "2a", 0, 0, 0], ["Ag", "2b", 0, 0.3169, 0.5], ["Sc", "2b", 0, 0.6621, 0.5], ["Br", "4c", 0.1166, 0.484, 0.7349], ["Br", "4c", 0.1718, 0.7977, 0.7483], ["Br", "4c", 0.1987, 0.1605, 0.6979]], "relaxed_in": "r²SCAN+rVV10", "starting_structure": "a calculated one from the Alexandria database"}, "ground_state": {"method": "r²SCAN+rVV10", "program": "dft", "energy_above_hull_meV_per_atom": 52}, "notes_on_the_results": {"notes": ["By their coarse meshes of k-points, the list's energies can be several meV off.", "Spins are opposed in all of the Ag–Ag pairs at 6.83 Å and in none at 6.88 Å. The spins form alternating (010) layers, 5.8 Å apart. With its spins parallel, the net moment is 1.00 μB per formula unit, which counts the spin outside the spheres too.", "This is the lowest state found from seven collinear starts. The list's distances and energies, per Ag, are from rougher runs with fewer k-points, on the structure relaxed from parallel spins. With the full k-points, and relaxed only where that promised a gain, this state lies 2.4 meV per Ag below parallel spins. Relaxing this order promised next to no gain, so its structure is the one to which the parallel start relaxed. The list leaves out further states, from −1.6 up."]}}